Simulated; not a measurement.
{"formula": "K3Ac2NpSe6", "space_group": "C2/m", "property": "orbital make-up of the electronic states", "method": {"name": "r²SCAN+rVV10, with Löwdin's projections of the states", "program": "our DFT code", "known_error": "In our tests on 61 crystals, our DFT code and VASP agreed within 0.05 eV on a centre and 1 point on a share nine times in ten, but another choice of orbitals often changes a share by 10 to 60% of itself, and typically moves a centre by 0.1 eV, or by 0.3 for an early metal's d and 0.7 for a metal's p."}, "notes": ["Our DFT code projects the states on free atoms' orbitals, made orthogonal by Löwdin's method, and our own script averages over energy, so counts and shares are approximate.", "A shell's centre is the mean energy of the middle 80% of its filled states, over all its element's atoms, and its marks are the means around their 10% and 90% points. Its count includes its share of the bonds, so a formally empty shell has one too.", "Energies are from the valence-band top, and states are counted down to −12 eV, or −17 for K 3p, Ac 6d, Np 6d and Se 4p. A shell may have gaps between its marks, so its centre is a mean and needn't be a level. Weight in a distant band can pull a mark far out, and the centre too.", "In reality the 5f states of Np are much changed by spin–orbit coupling and by correlation, which are left out, so their figures are only a rough guide.", "The shares of the highest filled and the lowest empty state are means over any states that are degenerate with them. Those within 0.3 eV can differ, since a flatter band nearby can outweigh that state.", "The rest of the states lies in shells that aren't named, such as most elements' outer s, or in no orbital, as between the atoms. Most metals' empty p shells aren't projected on, so their neighbours' counts and shares take in part of that weight.", "The d shells of Ac and Np are wide enough to take in part of the neighbours' states, so their weight in the filled states can be too high.", "The f shell of Ac is empty in the free atom, so its count is mixed in from other states, and its weight in the filled states depends much on the projection.", "These states are calculated without spin–orbit coupling, which would split Se 4p.", "The remaining notes are on the crystal's structure and ground state.", "A partly filled 5f shell has several states in r²SCAN, and a calculation can end in one that is up to 0.1 eV per atom above the lowest, with another gap and another ranking of the magnetic orders.", "The ground state's moments on neptunium are the spins alone, without the orbital moments that spin–orbit coupling brings. The real moments on neptunium, and their order, may be quite different, or they may vanish.", "r²SCAN puts the filled 5f levels of neptunium too high and the empty ones too low, so the real gap may be much wider than r²SCAN's.", "With spin–orbit coupling a gap in r²SCAN+rVV10 is usually too narrow, so it needn't be nearer the real one than the gap without.", "r²SCAN+rVV10 can choose the wrong magnetic order, or give one to a crystal that really has none."], "caution": "The crystal's structure or ground state is in some doubt; see the notes after the results.", "values": {"filled_shells": {"K 3p": {"electrons_per_atom": 6.0, "centre_eV": -13.98, "lower_mark_eV": -14.1, "upper_mark_eV": -13.9}, "Ac 6d": {"electrons_per_atom": 1.8, "centre_eV": null, "lower_mark_eV": null, "upper_mark_eV": -1.9}, "Ac 5f": {"electrons_per_atom": 0.4, "centre_eV": -2.45, "lower_mark_eV": -8.9, "upper_mark_eV": -1.4}, "Np 6d": {"electrons_per_atom": 1.8, "centre_eV": null, "lower_mark_eV": null, "upper_mark_eV": -2.1}, "Np 5f": {"electrons_per_atom": 4.2, "centre_eV": -0.28, "lower_mark_eV": -1.6, "upper_mark_eV": 0.0}, "Se 4p": {"electrons_per_atom": 4.8, "centre_eV": -2.27, "lower_mark_eV": -3.3, "upper_mark_eV": -1.6}}, "shares_within_0.3_eV_of_the_valence_band_top_percent": {"Np 5f": 89, "Se 4p": 8, "Ac 6d": 2, "Ac 5f": 1, "the rest": 1}, "shares_within_0.3_eV_of_the_conduction_band_bottom_percent": {"Ac 6d": 36, "Np 5f": 34, "Np 6d": 14, "Se 4p": 5, "Ac 5f": 1, "the rest": 10}, "shares_of_the_highest_filled_state_percent": {"Np 5f": 80, "Se 4p": 16, "Ac 5f": 2, "Ac 6d": 1, "the rest": 1}, "shares_of_the_lowest_empty_state_percent": {"Ac 6d": 53, "Np 6d": 25, "Se 4p": 7, "the rest": 15}}, "structure": {"cell": {"a": 7.748, "b": 13.42, "c": 7.997, "beta": 108.92}, "sites": [["K", "2a", 0, 0, 0], ["K", "4g", 0, 0.3321, 0], ["Ac", "4h", 0, 0.1668, 0.5], ["Np", "2d", 0, 0.5, 0.5], ["Se", "4i", 0.2522, 0, 0.7184], ["Se", "8j", 0.2335, 0.3392, 0.7192]], "relaxed_in": "r²SCAN+rVV10", "starting_structure": "a calculated one from the Alexandria database"}, "ground_state": {"method": "r²SCAN+rVV10", "program": "our DFT code", "energy_above_hull_meV_per_atom": 6, "magnetic_order": "antiferromagnetic"}, "notes_on_the_results": {"notes": ["Part of Ac 6d lies far down, among the s bands, which pull its lower mark down to −12.3 eV, and can pull its centre too, which comes out at −3.82 eV, so neither is given as a value.", "Part of Np 6d lies far down, among the s bands, which pull its lower mark down to −12.3 eV, and can pull its centre too, which comes out at −3.74 eV, so neither is given as a value.", "The highest energy at which K 3p holds most of the states is −13.89 eV, and the next band begins 1.10 eV above that.", "The remaining notes are on the crystal's structure and ground state.", "The ground state's band edges weren't searched for again with spin–orbit coupling, so its gap with that may be too wide."]}, "run_times": {"this_property": ["Our DFT code, r²SCAN+rVV10 single point with density of states (24 atoms, 48 k-points, 324-point k-mesh for the density of states, spin-polarised): 15 min on 16 vCPUs (Intel Xeon)."]}}